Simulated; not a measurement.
{"formula": "Zr6AgZn5", "space_group": "Immm", "property": "optical response and colour of a metal", "method": {"name": "r²SCAN", "program": "dft", "known_error": "In our tests on 21 metals, its reflectance near 633 nm missed the measured one by 4 percentage points in the median, but by 19 to 28 in copper, TiN and AuAl₂, and in an earlier test by 38 in VN."}, "notes": ["The spectrum is that of independent particles, without local fields or spin–orbit coupling. The free electrons' damping isn't calculated, but taken as 0.1 eV. The transitions between bands are smeared by 0.1 eV, and their lifetimes, which would smooth peaks and dips, are left out.", "A reflectance is a flat surface's at normal incidence, and the colour is that of its mirror reflection in daylight. They and ε are means over polarisations. The film is free-standing and has that mean ε, and the sunlight is AM1.5G. The sphere is far smaller than the wavelength, and a value for a range is a mean over photon energy.", "The lowest plasmon is taken as the first energy at which ε₁ rises through zero with an ε₂ under 2, or under 5 if that zero is sharp. The strongest peak of energy loss can lie far higher. Over 8 eV ε₁ often grazes zero, so the plasmon can be many eV wide, and another zero could have counted. Its energy hasn't been tested against measurement."], "structure": {"cell": {"a": 4.729, "b": 6.682, "c": 14.199}, "sites": [["Zr", "4g", 0, 0.2566, 0], ["Zr", "8l", 0, 0.247, 0.331], ["Ag", "2b", 0, 0.5, 0.5], ["Zn", "2c", 0.5, 0.5, 0], ["Zn", "4i", 0, 0, 0.1625], ["Zn", "4j", 0.5, 0, 0.3327]], "relaxed_in": "r²SCAN", "starting_structure": "a calculated one from the Alexandria database"}, "values": {"unscreened_plasma_energy_of_free_electrons_eV": 2.62, "least_unscreened_plasma_energy_over_polarisations_eV": 2.32, "polarisation_of_plasmon_and_onset": "along b", "lowest_plasmon_eV": 14.61, "interband_onset_eV": null, "reflectance_percent": {"450 nm": 51, "550 nm": 55, "633 nm": 55, "650 nm": 55}, "permittivity_at_633_nm": {"ε1": 4.1, "ε2": 25}, "interband_ε2": {"0.5 eV": 45, "0.75 eV": 40, "1 eV": 32, "1.25 eV": 25, "1.5 eV": 22, "2 eV": 25, "3 eV": 15, "5 eV": 6.2}, "colour_CIELAB": {"L*": 79, "a*": -1, "b*": 3, "C*": 3}, "sunlight_absorbed_by_an_opaque_piece_percent": 45, "daylight_through_a_10_nm_film_percent": 20, "width_of_hyperbolic_range_eV": 0.0, "absorption_of_a_small_sphere_in_water_um2_per_um3": {"400 to 700 nm": 14, "700 to 1350 nm": 5.0}, "mean_interband_ε2_from_800_to_2500_nm": 32}, "ground_state": {"method": "r²SCAN", "program": "dft", "energy_above_hull_meV_per_atom": 40, "magnetic_order": "none"}, "notes_on_the_results": {"notes": ["The free electrons' plasma energy is 2.62 eV (2.7 along a, 2.8 along b and 2.3 along c). The plasmon is given for light polarised along b, where the crystal conducts best. That polarisation's ε₁ first rises through zero at 0.47 eV, but with an ε₂ of 44 that is too damped to count as a plasmon. The lowest zero that is sharp, or has little loss, is the plasmon at 14.61 eV.", "Up to 8 eV, the mean ε₂ of the transitions between bands has a local peak of 9.3 at 7.4 eV. For light polarised along b, the ε₂ of the transitions between bands is already over 1 at 0.3 eV, the lowest energy that is looked at, so no onset is given. A clear window, in which it stays under 1 just above the plasmon, is looked for only where the plasmon lies under 5 eV.", "The absorption of a small sphere of it in water has no strong, clear peak between 0.5 and 5 eV, but rises to 63 μm² per μm³ by 5 eV. The sphere's plasmon needs ε₁ near −3.5 and a small ε₂.", "From 5.28 eV to 5.77 eV, ε₁ is negative for one polarisation and positive for another, and that is the widest of several such stretches. But to count as hyperbolic it has to be larger in size than ε₂ in both, and no such range is 0.05 eV wide. Within that stretch it comes nearest at 5.44 eV, where ε is 0.09 + 6.4i along a, −0.47 + 6.7i along b and 0.46 + 6.5i along c."]}, "run_times": {"this_property": ["r²SCAN single point with independent-particle optics (12 atoms, 243 k-points, 173 bands, k·p interpolation between the k-points): 75 s on 4 vCPUs (AMD EPYC)."]}}